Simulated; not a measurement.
{"series": "Core levels after adsorption of compounds of Ti on bare cubic TaN(100), distorted", "what_changes": "the ligands", "about": "These values are gathered from the members' own records, and the series may have further members that aren't given here. A pair of members is compared in the methods that have both. The methods disagree on it if two put it in opposite orders, each by more than any stated margin, and it's otherwise too close to tell if one is within that margin. Signs are counted likewise. A percentage is null where the mean size is within the margin. Agreement between methods doesn't show that they're right.", "quantities": [{"quantity": "Ti 2p3/2 binding energy from the Fermi level, in eV", "methods_and_checks": ["Plane-wave PAW DFT in VASP 6.6.1, as the difference of total energies with and without a core hole, corrected on a surface for the hole's periodic images. Each functional takes the same structure, which r²SCAN+rVV10 in our DFT code relaxed, mostly from a learned potential's proposal. Each element's binding energies are tied to one measured line, so the functionals' agreement on their size shows little, and it's their changes between members that test them. The runs have a frozen core, and on our test molecules r²SCAN's 2p shifts of Al, Si, P and S were on average 6 to 7% larger than all-electron PySCF's, by up to 0.6 eV, and some metals' were off by as large a share or more. A small shift whose initial- and final-state parts nearly cancel can be off by a larger one. A member with unlike atoms of an element gives the sort that its note names. Unless the quantity names an element, that atom can be of another element from one member to the next, as the one that binds comes first. Outside metals each face has its own zero, its vacuum level, so a change of binding energy between faces includes that of their potentials, and spectra wouldn't show it as it stands. Members can differ in their site and coverage, and their own records have the known errors."], "members": [{"member": "TiCl4", "note": "2p3/2 of Ti in TiCl4, bonded to 4 Cl, and to N and 2 Ta of the surface; its own record has a doubt; its sort is unchecked against measurements. Here the slab is probably too thin or too distorted, so Ta's lines may be off by 0.8 eV, which can be most of a shift, and others are less sure. The runs have no spin, and for such a Ti cases with and without spin compare poorly.", "RPBE": 454.49, "PBEsol": 454.51}, {"member": "Ti(OiPr)4", "note": "2p3/2 of Ti in Ti(OiPr)4, bonded to 4 O, and to N of the surface; its own record has a doubt; its sort is unchecked against measurements. Here the slab is probably too thin or too distorted, so Ta's lines may be off by 0.8 eV, which can be most of a shift, and others are less sure. The runs have no spin, and for such a Ti cases with and without spin compare poorly.", "PBEsol": 454.87}]}, {"quantity": "shift of the named atom's line from the free molecule's, in eV", "methods_and_checks": ["Plane-wave PAW DFT in VASP 6.6.1, as the difference of total energies with and without a core hole, corrected on a surface for the hole's periodic images. Each functional takes the same structure, which r²SCAN+rVV10 in our DFT code relaxed, mostly from a learned potential's proposal. Each element's binding energies are tied to one measured line, so the functionals' agreement on their size shows little, and it's their changes between members that test them. The runs have a frozen core, and on our test molecules r²SCAN's 2p shifts of Al, Si, P and S were on average 6 to 7% larger than all-electron PySCF's, by up to 0.6 eV, and some metals' were off by as large a share or more. A small shift whose initial- and final-state parts nearly cancel can be off by a larger one. A member with unlike atoms of an element gives the sort that its note names. Unless the quantity names an element, that atom can be of another element from one member to the next, as the one that binds comes first. Outside metals each face has its own zero, its vacuum level, so a change of binding energy between faces includes that of their potentials, and spectra wouldn't show it as it stands. Members can differ in their site and coverage, and their own records have the known errors."], "members": [{"member": "TiCl4", "note": "2p3/2 of Ti in TiCl4, bonded to 4 Cl, and to N and 2 Ta of the surface; counted from free TiCl4's Ti bonded to 4 Cl; its own record has a doubt; its sort is unchecked against measurements. Here the slab is probably too thin or too distorted, so Ta's lines may be off by 0.8 eV, which can be most of a shift, and others are less sure. The runs have no spin, and for such a Ti cases with and without spin compare poorly.", "RPBE": -6.93, "PBEsol": -6.56}, {"member": "Ti(OiPr)4", "note": "2p3/2 of Ti in Ti(OiPr)4, bonded to 4 O, and to N of the surface; counted from free Ti(OiPr)4's Ti bonded to 4 O; its own record has a doubt; its sort is unchecked against measurements. Here the slab is probably too thin or too distorted, so Ta's lines may be off by 0.8 eV, which can be most of a shift, and others are less sure. The runs have no spin, and for such a Ti cases with and without spin compare poorly.", "RPBE": -3.98, "PBEsol": -3.62}]}, {"quantity": "shift from the substrate's own line, of a surface atom that the species has changed, in eV", "methods_and_checks": ["Plane-wave PAW DFT in VASP 6.6.1, as the difference of total energies with and without a core hole, corrected on a surface for the hole's periodic images. Each functional takes the same structure, which r²SCAN+rVV10 in our DFT code relaxed, mostly from a learned potential's proposal. Each element's binding energies are tied to one measured line, so the functionals' agreement on their size shows little, and it's their changes between members that test them. The runs have a frozen core, and on our test molecules r²SCAN's 2p shifts of Al, Si, P and S were on average 6 to 7% larger than all-electron PySCF's, by up to 0.6 eV, and some metals' were off by as large a share or more. A small shift whose initial- and final-state parts nearly cancel can be off by a larger one. A member with unlike atoms of an element gives the sort that its note names. Unless the quantity names an element, that atom can be of another element from one member to the next, as the one that binds comes first. Outside metals each face has its own zero, its vacuum level, so a change of binding energy between faces includes that of their potentials, and spectra wouldn't show it as it stands. Members can differ in their site and coverage, and their own records have the known errors."], "members": [{"member": "TiCl4", "note": "4f7/2 of surface Ta bonded to 5 N, and to Cl and Ti of the species; its own record has a doubt; its sort is unchecked against measurements. Here the slab is probably too thin or too distorted, so Ta's lines may be off by 0.8 eV, which can be most of a shift, and others are less sure.", "r²SCAN": -0.15, "RPBE": -0.16, "PBEsol": -0.16}, {"member": "Ti(OiPr)4", "note": "4f7/2 of surface Ta bonded to 5 N, and to O of the species; its own record has a doubt; its sort is unchecked against measurements. Here the slab is probably too thin or too distorted, so Ta's lines may be off by 0.8 eV, which can be most of a shift, and others are less sure.", "r²SCAN": -0.07, "RPBE": -0.09, "PBEsol": -0.1}], "agreement": {"margin": 0.1, "all methods": {"on_each_member's_sign": {"agree": 1, "disagree": 0, "too_close_to_tell": 1}, "on_each_pair's_order": {"agree": 0, "disagree": 0, "too_close_to_tell": 1}}, "RPBE against r²SCAN": {"on_each_member's_sign": {"agree": 1, "disagree": 0, "too_close_to_tell": 1}, "on_each_pair's_order": {"agree": 0, "disagree": 0, "too_close_to_tell": 1}, "mean_difference": -0.015, "mean_absolute_difference_as_percent_of_the_mean_size": 13.6, "mean_absolute_difference_in_changes_between_members_as_percent_of_their_mean_size": null}, "PBEsol against r²SCAN": {"on_each_member's_sign": {"agree": 1, "disagree": 0, "too_close_to_tell": 1}, "on_each_pair's_order": {"agree": 0, "disagree": 0, "too_close_to_tell": 1}, "mean_difference": -0.02, "mean_absolute_difference_as_percent_of_the_mean_size": 18.2, "mean_absolute_difference_in_changes_between_members_as_percent_of_their_mean_size": null}}}]}